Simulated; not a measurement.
{"formula": "AgMgCo2F8", "space_group": "Amm2", "property": "infrared spectrum", "method": {"name": "r²SCAN+U (U = 2.3 eV on Co), from the harmonic vibrations at Γ and the Born charges, with those charges from Berry phases, and with the electronic permittivity in HSE06", "program": "dft", "known_error": "In our tests of r²SCAN on 200 measured infrared and Raman lines of 41 crystals, half of the frequencies were within 1.6% and nine in ten within 7%, soft ones worst, but no intensity was compared with a measurement; none of those tests was on a magnet."}, "notes": ["In our tests HSE06's electronic permittivity was 5% below the measured one in MnO, and 7 to 25% below PBEsol+U's in four oxides.", "By symmetry, the optical modes are 5A2, seen in Raman spectra alone; and 11A1 + 9B1 + 8B2, seen in both Raman and infrared spectra.", "Only a few kinds of bond are examined in naming a mode's motion, so it may also stretch others.", "The lines are at their harmonic, transverse frequencies. Stability away from Γ wasn't calculated. Intensities are areas, averaged over directions and for a mole of the formula as it's written. A relative one has the largest as 100, and is null where symmetry forbids the line. Brackets give the direction of the field that is absorbed. Only the main shares of the kinetic energy are given.", "The remaining notes are on the crystal's structure and ground state.", "r²SCAN+U can choose the wrong magnetic order, or give one to a crystal that really has none.", "With a U, an order of the d orbitals can distort a crystal far more than it really does."], "caution": "Some of these results are doubtful; see the notes after them.", "structure": {"cell": {"a": 6.513, "b": 6.692, "c": 6.7}, "sites": [["Ag", "2a", 0, 0, 0], ["Mg", "2b", 0.5, 0, 0.0021], ["Co", "4c", 0.2604, 0, 0.5017], ["F", "4c", 0.2803, 0, 0.2069], ["F", "4c", 0.2802, 0, 0.7969], ["F", "4d", 0, 0.1843, 0.5061], ["F", "4e", 0.5, 0.201, 0.5]], "relaxed_in": "r²SCAN+U (U = 2.3 eV on Co)", "starting_structure": "a calculated one from the Alexandria database"}, "values": {"infrared_active_lines": 28, "strongest_line_cm-1": 453, "its_intensity_km_per_mol": 684, "total_intensity_km_per_mol": 3193, "highest_polar_longitudinal_frequency_cm-1": 567, "lines": [{"frequency_cm-1": 60, "symmetry": "B2 (∥ b)", "relative_intensity": 0, "raman_active": true, "kinetic_energy": "F 100%"}, {"frequency_cm-1": 100, "symmetry": "A1 (∥ c)", "relative_intensity": 2, "raman_active": true, "kinetic_energy": "Ag 66%, F 18%"}, {"frequency_cm-1": 107, "symmetry": "B1 (∥ a)", "relative_intensity": 0, "raman_active": true, "kinetic_energy": "F 87%"}, {"frequency_cm-1": 125, "symmetry": "B1 (∥ a)", "relative_intensity": 2, "raman_active": true, "kinetic_energy": "Co 43%, Ag 33%, F 22%"}, {"frequency_cm-1": 130, "symmetry": "B2 (∥ b)", "relative_intensity": 6, "raman_active": true, "kinetic_energy": "Ag 50%, F 42%"}, {"frequency_cm-1": 152, "symmetry": "A2", "relative_intensity": null, "raman_active": true, "kinetic_energy": "Co 84%, F 16%"}, {"frequency_cm-1": 159, "symmetry": "B2 (∥ b)", "relative_intensity": 1, "raman_active": true, "kinetic_energy": "F 100%"}, {"frequency_cm-1": 165, "symmetry": "A2", "relative_intensity": null, "raman_active": true, "kinetic_energy": "F 98%"}, {"frequency_cm-1": 171, "symmetry": "A2", "relative_intensity": null, "raman_active": true, "kinetic_energy": "F 96%"}, {"frequency_cm-1": 174, "symmetry": "A1 (∥ c)", "relative_intensity": 0, "raman_active": true, "kinetic_energy": "F 97%"}, {"frequency_cm-1": 193, "symmetry": "B1 (∥ a)", "relative_intensity": 0, "raman_active": true, "kinetic_energy": "Co 70%, F 30%"}, {"frequency_cm-1": 204, "symmetry": "B2 (∥ b)", "relative_intensity": 13, "raman_active": true, "kinetic_energy": "F 53%, Co 38%"}, {"frequency_cm-1": 210, "symmetry": "A2", "relative_intensity": null, "raman_active": true, "kinetic_energy": "F 99%", "motion": "stretches Co–F"}, {"frequency_cm-1": 222, "symmetry": "A1 (∥ c)", "relative_intensity": 30, "raman_active": true, "kinetic_energy": "F 76%"}, {"frequency_cm-1": 250, "symmetry": "B1 (∥ a)", "relative_intensity": 35, "raman_active": true, "kinetic_energy": "F 76%", "motion": "stretches Co–F"}, {"frequency_cm-1": 256, "symmetry": "A1 (∥ c)", "relative_intensity": 0, "raman_active": true, "kinetic_energy": "Co 85%"}, {"frequency_cm-1": 263, "symmetry": "B2 (∥ b)", "relative_intensity": 0, "raman_active": true, "kinetic_energy": "F 100%"}, {"frequency_cm-1": 281, "symmetry": "B1 (∥ a)", "relative_intensity": 15, "raman_active": true, "kinetic_energy": "F 65%, Ag 23%", "motion": "stretches Co–F"}, {"frequency_cm-1": 302, "symmetry": "A2", "relative_intensity": null, "raman_active": true, "kinetic_energy": "F 91%", "motion": "stretches Co–F"}, {"frequency_cm-1": 313, "symmetry": "A1 (∥ c)", "relative_intensity": 1, "raman_active": true, "kinetic_energy": "F 54%, Co 21%, Mg 18%"}, {"frequency_cm-1": 315, "symmetry": "B2 (∥ b)", "relative_intensity": 19, "raman_active": true, "kinetic_energy": "Mg 52%, Co 24%, F 19%"}, {"frequency_cm-1": 338, "symmetry": "B1 (∥ a)", "relative_intensity": 55, "raman_active": true, "kinetic_energy": "F 81%", "motion": "stretches Co–F"}, {"frequency_cm-1": 345, "symmetry": "A1 (∥ c)", "relative_intensity": 0, "raman_active": true, "kinetic_energy": "F 98%"}, {"frequency_cm-1": 362, "symmetry": "A1 (∥ c)", "relative_intensity": 13, "raman_active": true, "kinetic_energy": "F 46%, Mg 32%, Co 22%"}, {"frequency_cm-1": 376, "symmetry": "A1 (∥ c)", "relative_intensity": 0, "raman_active": true, "kinetic_energy": "F 96%", "motion": "stretches Co–F"}, {"frequency_cm-1": 380, "symmetry": "B1 (∥ a)", "relative_intensity": 28, "raman_active": true, "kinetic_energy": "F 61%, Mg 38%"}, {"frequency_cm-1": 382, "symmetry": "B2 (∥ b)", "relative_intensity": 14, "raman_active": true, "kinetic_energy": "F 72%, Mg 16%"}, {"frequency_cm-1": 412, "symmetry": "B1 (∥ a)", "relative_intensity": 0, "raman_active": true, "kinetic_energy": "F 77%, Co 23%", "motion": "stretches Co–F"}, {"frequency_cm-1": 419, "symmetry": "B2 (∥ b)", "relative_intensity": 70, "raman_active": true, "kinetic_energy": "F 76%, Mg 16%", "motion": "stretches Mg–F and Co–F"}, {"frequency_cm-1": 423, "symmetry": "A1 (∥ c)", "relative_intensity": 0, "raman_active": true, "kinetic_energy": "F 100%"}, {"frequency_cm-1": 453, "symmetry": "A1 (∥ c)", "relative_intensity": 100, "raman_active": true, "kinetic_energy": "F 68%, Mg 23%", "motion": "stretches Mg–F and Co–F"}, {"frequency_cm-1": 467, "symmetry": "B1 (∥ a)", "relative_intensity": 59, "raman_active": true, "kinetic_energy": "F 64%, Mg 35%", "motion": "stretches Mg–F"}, {"frequency_cm-1": 484, "symmetry": "A1 (∥ c)", "relative_intensity": 0, "raman_active": true, "kinetic_energy": "F 95%", "motion": "stretches Co–F and Mg–F"}]}, "ground_state": {"method": "r²SCAN+U", "program": "dft", "energy_above_hull_meV_per_atom": 43, "magnetic_order": "antiferromagnetic"}, "notes_on_the_results": {"notes": ["The Born charges, as means over directions and each element's atoms, are 2.39 for Ag, 2.26 for Mg, 1.99 for Co and −1.08 for F. A line's dipole needn't follow from the mean Born charges, since their principal values run from 1.39 to 3.91 for Ag, from 0.92 to 2.55 for Co and from −2.25 to 0.03 for F.", "The stiffness against its softest strain is too small, or too uncertain, to tell whether the structure is mechanically stable.", "The remaining notes are on the crystal's structure and ground state.", "The crystal's structure is within 0.1 Å of space group Cmmm.", "The crystal's relaxation began in space group Cmmm with 12 atoms in the primitive cell, and didn't keep that symmetry.", "The crystal has moments on Ag, which has no U, and in our tests on such compounds the gap in r²SCAN+U was typically a third of HSE06's."]}, "run_times": {"this_property": ["r²SCAN+U finite-difference Γ-point phonons with their ground state (24 atoms, 128 k-points, spin-polarised): 26 min on 16 vCPUs (Intel Xeon).", "r²SCAN+U single point with Berry-phase polarisation, 27 runs (24 atoms, 6×6×6 k-mesh, spin-polarised): 45 s to 4.1 min each on 16 vCPUs, summing to 65 min.", "HSE06 single point (24 atoms, 32 k-points, spin-polarised): 28 min on 16 vCPUs (Intel Xeon).", "HSE06 DFPT permittivity and Born charges with their ground state (24 atoms, 32 k-points, spin-polarised): 2.0 h on 32 vCPUs (Intel Xeon).", "Together these used 95 vCPU-hours."]}}